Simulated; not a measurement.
{"formula": "Sc3Au2Zn2", "space_group": "Cmmm", "property": "plasma frequency and Fermi velocity", "method": {"name": "r²SCAN", "program": "The DFT code and BoltzTraP2 26.3.1", "known_error": "In our tests on 28 metals, its plasma frequencies missed the measured ones by 13% in the median and were mostly too high, most of all in the magnets Fe and FeSn, at 1.7 and 2.6 times the measured."}, "notes": ["BoltzTraP2 interpolated the bands from 1911 irreducible k-points. The sums over the Fermi surface are at 300 K, without spin–orbit coupling. The plasma frequency is Drude's, unscreened. All electrons are taken to have one mean free path λ, which isn't calculated. Correlations that make electrons heavier are left out."], "structure": {"cell": {"a": 4.039, "b": 19.349, "c": 3.275}, "sites": [["Sc", "2a", 0, 0, 0], ["Sc", "4i", 0, 0.1585, 0], ["Au", "4j", 0, 0.4224, 0.5], ["Zn", "4j", 0, 0.284, 0.5]], "relaxed_in": "r²SCAN", "starting_structure": "a calculated one from the Alexandria database"}, "values": {"plasma_frequency_eV": 4.65, "rms_fermi_velocity_1e5_m_per_s": 4.33, "resistivity_times_mean_free_path_1e-16_ohm_m2": 10.7, "lowest_plasma_frequency_eV": 3.26, "highest_plasma_frequency_eV": 5.55, "resistivity_times_mean_free_path_along_best_axis_1e-16_ohm_m2": 8.22, "resistivity_times_mean_free_path_along_worst_axis_1e-16_ohm_m2": 18.5}, "ground_state": {"method": "r²SCAN", "program": "dft", "energy_above_hull_meV_per_atom": 98, "magnetic_order": "none"}, "notes_on_the_results": {"notes": ["The plasma frequency is 5.55 eV along c, 4.86 along a and 3.26 along b, with a root mean square of 4.65. On their own k-mesh, these sums have 0.81 states per eV and atom at the Fermi level.", "The resistivity times λ is 8.22 × 10⁻¹⁶ Ω m² along c, 9.61 along a and 18.5 along b, with a harmonic mean of 10.7."]}, "run_times": {"this_property": ["r²SCAN single point with band energies (7 atoms, 320 k-points, bands at 113 k-points): 23 s on 4 vCPUs (Intel Xeon).", "r²SCAN single point with band energies, 7 runs (7 atoms, 320 k-points): from 5 s (bands at 292 k-points) to 16 s (bands at 956 k-points) on 16 vCPUs, summing to 78 s.", "BoltzTraP2, band interpolation and Boltzmann transport, 4 runs (7 atoms, 7 bands): from 6 s (113 irreducible k-points) to 21 s (1,911 irreducible k-points) on 4 vCPUs (AMD EPYC), summing to 42 s.", "Together these used 25 vCPU-minutes."]}}